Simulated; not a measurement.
{"formula": "Cu", "space_group": "Fm-3m", "property": "the elastic constants, and the bulk, shear and Young's moduli", "method": {"name": "small strains, starting from the crystal as relaxed in PBE+D3", "program": "our DFT code", "run_in": "PBE+D3", "as_run": ["Our DFT code strained the relaxed crystal, in PBE+D3."], "in_general": "The cell is strained slightly along each independent direction, its atoms are relaxed, and the elastic constants are read from the stresses, in the ground state's own method and magnetic order. The moduli are Hill's means for a dense polycrystal at 0 K. They say how a perfect crystal gives at first, and nothing of when it yields or breaks. Our DFT code, VASP or ABINIT gives the forces and stresses, and our own scripts fit the constants to them. Outside our DFT code they also relax the atoms, and they correct VASP's stress for its cutoff."}, "notes": ["Our DFT code strained the relaxed crystal, in PBE+D3."], "values": {"bulk_modulus_in_GPa": 167, "shear_modulus_in_GPa": 63, "Young's_modulus_in_GPa": 167}, "structure": {"cell": {"a": 3.563}, "sites": [["Cu", "4a", 0, 0, 0]], "relaxed_in": "PBE+D3", "starting_structure": "a measured one from the Crystallography Open Database"}, "notes_on_the_results": {"notes": ["Elastic constants in GPa (atoms relaxed under strains of about 2%): C₁₁ = 210, C₁₂ = 146, C₄₄ = 98.8.", "A polycrystal, by Hill's mean: bulk modulus 167 GPa, shear modulus 62.8 GPa, Young's modulus 167 GPa, Poisson's ratio 0.33."]}, "run_times": {"this_calculation": ["Our DFT code, PBE+D3 relaxation in a fixed cell for the elastic constants, 2 runs (1 atom, 32×32×32 k-mesh, 1 step): 9 to 10 s each on 4 vCPUs (AMD EPYC)."]}}